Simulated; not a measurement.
{"formula": "Ba3Rh(CN)3", "space_group": "P6_3/m", "property": "band gap", "method": {"name": "HSE06, without phonons or spin–orbit coupling, but for the values that name the coupling", "program": "dft", "known_error": "In our tests on 13 compounds of Ru, Rh or Os without moments, to which it gave under 2.3 eV, HSE06's gap was always wider than the measured one, by 0.35 eV on average."}, "notes": ["HSE06's band edges were sought on its k-mesh, at points where the ground state's bands lie at or near their edges, and where its own levels pointed to a narrower gap. So a place that symmetry doesn't fix is usually taken from those bands, and is only rough.", "Coordinates of k are in the reciprocal axes of the conventional cell."], "values": {"band_gap_eV": 0.96, "gap_type": "indirect", "valence_top_at": "H", "conduction_bottom_at": "Γ", "least_direct_gap_eV": 1.54, "least_direct_gap_at": "near k = (0, 0, 0.29)", "band_gap_with_spin_orbit_eV": 0.96}, "structure": {"cell": {"a": 9.27, "c": 5.82}, "sites": [["Ba", "6h", 0.3754, 0.0686, 0.25], ["Rh", "2c", "1/3", "2/3", 0.25], ["C", "6h", 0.1456, 0.6978, 0.25], ["N", "6h", 0.0284, 0.7241, 0.25]], "relaxed_in": "r²SCAN", "starting_structure": "a calculated one from the Materials Project"}, "ground_state": {"method": "r²SCAN", "program": "dft", "energy_above_hull_meV_per_atom": 0, "band_gap_eV": 0.55, "magnetic_order": "none"}, "notes_on_the_results": {"notes": ["Spin–orbit coupling doesn't change the gap in r²SCAN on this structure, and so is taken not to change HSE06's."]}, "run_times": {"this_property": ["HSE06 single point with band energies (20 atoms, 45 k-points, bands at 2 k-points): 3.1 min on 16 vCPUs (AMD EPYC).", "HSE06 single point (20 atoms, 45 k-points): 2.3 min on 16 vCPUs (AMD EPYC).", "r²SCAN+SOC single point with band energies (20 atoms, 45 k-points, with a search for the band edges): 4.3 min on 16 vCPUs (AMD EPYC).", "Together these used 2.6 vCPU-hours.", "Of these, the runs added for a study of the band edges with spin–orbit coupling used 70 vCPU-minutes."]}}